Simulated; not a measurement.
{"formula": "Rb2KMoF6", "space_group": "Fm-3m", "property": "refractive index and optical absorption", "method": {"name": "r²SCAN+U by independent particles, moved to HSE06's gap, without excitons, local fields, phonons or spin–orbit coupling", "program": "dft", "known_error": "We have no test on magnets, and in our tests on 54 other crystals with direct gaps over 1.2 eV, it missed the refractive index measured below the gap by 3% on average."}, "notes": ["In a magnet one shift for all transitions is crude, and those within an ion's own shell, which colour many such crystals, are missing.", "The onsets share the error of HSE06's gap. In our one test on a magnet of a 4d or 5d metal HSE06's gap was about 2 eV wider than the measured one, and in 44 magnetic insulators of 3d metals it missed by 0.7 eV on average.", "The remaining notes are on the crystal's structure and ground state.", "A real form can lie above another if it is made at high pressure or temperature. DFT can also misrank two forms, as r²SCAN puts rutile above anatase, and hcp Co above bcc.", "The gap in r²SCAN+U may be too narrow, but a U on Mo or W can also open a gap in a crystal that is really a metal.", "r²SCAN+U can choose the wrong magnetic order, or give one to a crystal that really has none."], "caution": "The crystal's structure or ground state is in some doubt; see the notes after the results.", "structure": {"cell": {"a": 9.083}, "sites": [["Rb", "8c", 0.25, 0.25, 0.25], ["K", "4a", 0, 0, 0], ["Mo", "4b", 0.5, 0.5, 0.5], ["F", "24e", 0.2735, 0, 0]], "relaxed_in": "r²SCAN+U (U = 2.7 eV on Mo)", "starting_structure": "a calculated one from the Materials Project"}, "values": {"refractive_index_at_long_wavelengths": 1.49, "electronic_permittivity": 2.22, "refractive_index_at_589_nm": 1.5, "abbe_number": 69, "onset_of_direct_absorption_at_1_per_μm_eV": 7.22, "onset_above_band_gap_eV": 3.4, "onset_of_direct_absorption_at_10_per_μm_eV": 8.08, "direct_absorption_at_589_nm_per_μm": 0, "efficiency_of_an_ideal_solar_cell_0.5_μm_thick_by_direct_absorption_percent": 0.0}, "ground_state": {"method": "r²SCAN+U", "program": "dft", "energy_above_hull_meV_per_atom": 12, "magnetic_order": "ferromagnetic", "kind_of_order_is_decided_in_this_method": false}, "notes_on_the_results": {"notes": ["Every transition is moved down by 0.06 eV, which makes the least direct gap 3.95 eV, as in HSE06. The band gap in HSE06 is 3.82 eV, and without phonons nothing is absorbed between the two.", "The transition across r²SCAN+U's least direct gap, at Γ, is forbidden or nearly so: its Kane energy 2|p|²/m is under 0.01 eV. No transition at that point up to 3.0 eV higher has a mean Kane energy of 1 eV.", "Direct absorption that is under 1 per μm, but can still matter in a thick piece, begins at the least direct gap of 3.95 eV.", "Up to 11 eV, the mean ε₂, smoothed, has peaks of 2.6 at 8.8 eV and 2.6 at 10.0 eV.", "The remaining notes are on the crystal's structure and ground state.", "The crystal lies 12 meV per atom above another structure of this formula, one from our own calculations in space group I4/m.", "The magnetic order is undecided, since the lowest states are too close to rank with confidence.", "The gap depends on the order: in r²SCAN+U and on the same k-points, another state, with opposed spins and no net moment, has a gap that is 0.08 eV wider."]}, "run_times": {"this_property": ["HSE06 single point with band energies (10 atoms, 3×3×3 k-mesh, bands at 4 k-points, spin-polarised): 19 s on 16 vCPUs (AMD EPYC).", "PBEsol+U single point (10 atoms, 16 k-points, spin-polarised): 7 s on 4 vCPUs (AMD EPYC).", "HSE06 single point (10 atoms, 3×3×3 k-mesh, spin-polarised): 15 s on 16 vCPUs (AMD EPYC).", "r²SCAN+U single point with independent-particle optics, 2 runs (10 atoms, 6×6×6 k-mesh, spin-polarised): 20 s (1 k-point for the optics, 26 empty bands) and 2.4 min (43 empty bands) on 4 vCPUs (AMD EPYC).", "Together these used 20 vCPU-minutes."]}}